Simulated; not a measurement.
{"formula": "BaCuSeF", "space_group": "P4/nmm", "property": "surface energy and band edges", "of": {"face": "(1 0 1)", "termination": "Se, with CuF at 0.58 Å beneath it as cut"}, "method": {"name": "r²SCAN on a slab, with HSE06 for the band edges that are marked so", "program": "dft", "known_error": "In our tests on ten faces, ionisation energies were on average 0.4 eV off in HSE06 and 0.8 in r²SCAN, and up to 1.1 and 1.7 too low (MgO), and seven faces' affinities 0.3 and 0.4 eV off on average, and up to 0.9 and 1.2; the surface energy is untested."}, "notes": ["The cut breaks 9.4 Ba–Se (3.40 Å), 4.7 Ba–F (2.63 Å), 4.7 Cu–Cu (2.99 Å) and 4.7 Cu–Se (2.53 Å) bonds per nm², for the two new faces together.", "The Cu–Cu pairs were taken for bonds by their distances alone. Here those atoms are at most weakly bonded to each other, so those pairs are better read as contacts.", "The slab is bare and stoichiometric. A learned potential (PET-OMat) chose its cut and starting positions, from which r²SCAN relaxed it, with its middle held. A reconstruction may have been missed.", "The remaining notes are on the crystal's structure and ground state.", "r²SCAN puts Cu's and Ag's filled d levels too high, so such a compound's gap is typically 0.6 to 1.1 eV too narrow, and can close."], "values": {"surface_energy_J_per_m2": 0.47, "ionisation_energy_eV": 3.84, "electron_affinity_eV": 2.11, "ionisation_energy_hse06_eV": 4.45, "electron_affinity_hse06_eV": 1.9, "gap_at_face_eV": 1.73, "tensile_surface_stress_averaged_over_directions_N_per_m": 0.7, "outer_atoms_move_out_from_slab_middle_A": {"Se": -0.1}}, "measured": ["Measured on BaCuSeF (P4/nmm): ionisation energy 5.17 eV (film, XPS/UPS)."], "structure": {"origin_choice": 2, "cell": {"a": 4.221, "c": 9.17}, "sites": [["Ba", "2c", 0.25, 0.25, 0.3288], ["Cu", "2a", 0.75, 0.25, 0], ["Se", "2c", 0.25, 0.25, 0.8483], ["F", "2b", 0.75, 0.25, 0.5]], "relaxed_in": "r²SCAN", "starting_structure": "a calculated one from the Materials Project", "slab": {"atoms": 40, "thickness_A": 19.2, "surface_cell": {"a": 4.22, "b": 10.09, "gamma": 90.0}}}, "ground_state": {"method": "r²SCAN", "program": "dft", "energy_above_hull_meV_per_atom": 0, "magnetic_order": "none"}, "notes_on_the_results": {"notes": ["Another cut of this face gives 0.59 J/m²."]}, "run_times": {"this_property": ["The learned potential PET-OMat, first guess at the structure, which DFT may not use (8 atoms): 11 s on 4 vCPUs (AMD EPYC).", "The learned potential PET-OMat, screening and relaxations of candidate slabs, 3 runs (at most 128 atoms): from 46 s (1 face) to 4.6 min (12 faces) on 16 vCPUs, summing to 6.4 min.", "r²SCAN relaxation in a fixed cell, 8 runs (8 k-points, cell with vacuum): from 19 s (24 atoms, 5 steps) to 49 s (48 atoms, 5 steps) on 16 vCPUs (AMD EPYC), summing to 4.2 min.", "r²SCAN single point, 11 runs: from 7 s (8 atoms, 80 k-points) to 51 s (32 atoms, 10 k-points, cell with vacuum) on 4 vCPUs, summing to 5.2 min.", "r²SCAN single point, 4 runs (cell with vacuum): from 18 s (40 atoms, 15 k-points) to 24 s (48 atoms, 10 k-points) on 16 vCPUs (AMD EPYC), summing to 85 s.", "r²SCAN single point with band energies, 4 runs (bands at 21 k-points, cell with vacuum): from 44 s (40 atoms, 15 k-points) to 57 s (48 atoms, 10 k-points) on 16 vCPUs (AMD EPYC), summing to 3.3 min.", "r²SCAN single point with band energies, 2 runs (8 atoms, bands at 1 k-point): 9 s (75 k-points) and 10 s (64 k-points) on 4 vCPUs (AMD EPYC).", "HSE06 single point (8 atoms, 64 k-points): 10 s on 16 vCPUs (AMD EPYC).", "HSE06 single point, 4 runs (cell with vacuum): from 3.5 min to 6.3 min (both of those: 24 atoms, 6 k-points) on 16 vCPUs (AMD EPYC), summing to 21 min.", "Together these used 10 vCPU-hours.", "These runs were for 4 cuts of its faces together."]}}